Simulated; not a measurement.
{"series": "A free film of a compound in the phase monoclinic (P2₁/c) with (110) faces, 8 layers of cations thick, at its crystal's own lattice, with 5 × (H2O taken up) on each face of the cell", "what_changes": "the compound", "about": "These values are gathered from the members' own records, and the series may have further members that aren't given here. A pair of members is compared in the methods that have both. The methods disagree on it if two put it in opposite orders, each by more than any stated margin, and it's otherwise too close to tell if one is within that margin. Signs are counted likewise. A percentage is null where the mean size is within the margin. Agreement between methods doesn't show that they're right.", "quantities": [{"quantity": "the mean surface energy of its two faces, against free H2O at 0 K, in J/m²", "methods_and_checks": ["Single points, in VASP unless another code is named, on r²SCAN+rVV10 structures that the learned potential PET-MAD searched, at 0 K with static nuclei. One-shot HSE06 is HSE06's energy and levels on r²SCAN+rVV10's orbitals, without self-consistency. r²SCAN+rVV10's adsorption energies of water, with no vibrations, against 10 heats measured on oxides' powders: 39% off on average (our mark is 25%), and 10 are too large in size; the changes between them are 59% off (mark 50%), and 26 of 33 go the right way. This missed our marks. r²SCAN+rVV10's adsorption energies of water and ammonia, with no vibrations, against 6 from thermal desorption off single faces of TiO2 and MgO: 24% off on average (our mark is 25%), and 5 are too large in size; the changes between them are 40% off (mark 50%), and 6 of 6 go the right way. This met our marks. r²SCAN+rVV10's surface energies with water, against 7 measured on powders: 62% off on average (our mark is 25%), and 0 are too large in size; the changes between them are 92% off (mark 50%), and 13 of 17 go the right way. This missed our marks. A search with twice the effort, from another seed, found a lower form, by over 0.02 J/m², in 3 of 34 films with an ending or moved ions that keep their phase. The largest gain was 0.09 J/m², or 8% of their mean surface energy. The records give the forms so found, but a film with no such start may have missed as much."], "members": [{"member": "HfO2", "note": "Some of its molecules are on no cation, and its levels depend on how those are turned, so they aren't compared.", "r²SCAN+rVV10": -0.911, "r²SCAN": -0.859, "PBEsol": -0.943, "LDA": -1.5, "one-shot HSE06": -0.635}, {"member": "ZrO2", "note": "Some of its molecules are on no cation, and its levels depend on how those are turned, so they aren't compared.", "r²SCAN+rVV10": -0.892, "r²SCAN": -0.841, "PBEsol": -0.942, "LDA": -1.476, "one-shot HSE06": -0.634}, {"member": "Hf0.5Zr0.5O2", "note": "Some of its molecules are on no cation, and its levels depend on how those are turned, so they aren't compared.", "r²SCAN+rVV10": -0.907, "r²SCAN": -0.855, "PBEsol": -0.948, "LDA": -1.492, "one-shot HSE06": -0.641}], "agreement": {"margin": 0.02, "all methods": {"on_each_member's_sign": {"agree": 3, "disagree": 0}, "on_each_pair's_order": {"agree": 0, "disagree": 0, "too_close_to_tell": 3}}, "r²SCAN against r²SCAN+rVV10": {"on_each_member's_sign": {"agree": 3, "disagree": 0}, "on_each_pair's_order": {"agree": 0, "disagree": 0, "too_close_to_tell": 3}, "mean_difference": 0.0517, "mean_absolute_difference_as_percent_of_the_mean_size": 5.7, "mean_absolute_difference_in_changes_between_members_as_percent_of_their_mean_size": null}, "PBEsol against r²SCAN+rVV10": {"on_each_member's_sign": {"agree": 3, "disagree": 0}, "on_each_pair's_order": {"agree": 0, "disagree": 0, "too_close_to_tell": 3}, "mean_difference": -0.041, "mean_absolute_difference_as_percent_of_the_mean_size": 4.5, "mean_absolute_difference_in_changes_between_members_as_percent_of_their_mean_size": null}, "LDA against r²SCAN+rVV10": {"on_each_member's_sign": {"agree": 3, "disagree": 0}, "on_each_pair's_order": {"agree": 0, "disagree": 0, "too_close_to_tell": 3}, "mean_difference": -0.586, "mean_absolute_difference_as_percent_of_the_mean_size": 64.9, "mean_absolute_difference_in_changes_between_members_as_percent_of_their_mean_size": null}, "one-shot HSE06 against r²SCAN+rVV10": {"on_each_member's_sign": {"agree": 3, "disagree": 0}, "on_each_pair's_order": {"agree": 0, "disagree": 0, "too_close_to_tell": 3}, "mean_difference": 0.267, "mean_absolute_difference_as_percent_of_the_mean_size": 29.5, "mean_absolute_difference_in_changes_between_members_as_percent_of_their_mean_size": null}}}, {"quantity": "the film's energy over the compound's usual crystal, against free H2O at 0 K, in meV per cation", "methods_and_checks": ["Single points, in VASP unless another code is named, on r²SCAN+rVV10 structures that the learned potential PET-MAD searched, at 0 K with static nuclei. One-shot HSE06 is HSE06's energy and levels on r²SCAN+rVV10's orbitals, without self-consistency. r²SCAN+rVV10's adsorption energies of water, with no vibrations, against 10 heats measured on oxides' powders: 39% off on average (our mark is 25%), and 10 are too large in size; the changes between them are 59% off (mark 50%), and 26 of 33 go the right way. This missed our marks. r²SCAN+rVV10's adsorption energies of water and ammonia, with no vibrations, against 6 from thermal desorption off single faces of TiO2 and MgO: 24% off on average (our mark is 25%), and 5 are too large in size; the changes between them are 40% off (mark 50%), and 6 of 6 go the right way. This met our marks. r²SCAN+rVV10's surface energies with water, against 7 measured on powders: 62% off on average (our mark is 25%), and 0 are too large in size; the changes between them are 92% off (mark 50%), and 13 of 17 go the right way. This missed our marks. A search with twice the effort, from another seed, found a lower form, by over 0.02 J/m², in 3 of 34 films with an ending or moved ions that keep their phase. The largest gain was 0.09 J/m², or 8% of their mean surface energy. The records give the forms so found, but a film with no such start may have missed as much."], "members": [{"member": "HfO2", "note": "Some of its molecules are on no cation, and its levels depend on how those are turned, so they aren't compared.", "r²SCAN+rVV10": -269.3, "r²SCAN": -253.9, "PBEsol": -278.5, "LDA": -443.2, "one-shot HSE06": -187.6}, {"member": "ZrO2", "note": "Some of its molecules are on no cation, and its levels depend on how those are turned, so they aren't compared.", "r²SCAN+rVV10": -268.2, "r²SCAN": -252.8, "PBEsol": -283.1, "LDA": -443.7, "one-shot HSE06": -190.6}, {"member": "Hf0.5Zr0.5O2", "note": "Some of its molecules are on no cation, and its levels depend on how those are turned, so they aren't compared.", "r²SCAN+rVV10": -269.8, "r²SCAN": -254.6, "PBEsol": -282.3, "LDA": -444.4, "one-shot HSE06": -190.9}], "agreement": {"margin": 3.0, "all methods": {"on_each_member's_sign": {"agree": 3, "disagree": 0}, "on_each_pair's_order": {"agree": 0, "disagree": 0, "too_close_to_tell": 3}}, "r²SCAN against r²SCAN+rVV10": {"on_each_member's_sign": {"agree": 3, "disagree": 0}, "on_each_pair's_order": {"agree": 0, "disagree": 0, "too_close_to_tell": 3}, "mean_difference": 15.3, "mean_absolute_difference_as_percent_of_the_mean_size": 5.7, "mean_absolute_difference_in_changes_between_members_as_percent_of_their_mean_size": null}, "PBEsol against r²SCAN+rVV10": {"on_each_member's_sign": {"agree": 3, "disagree": 0}, "on_each_pair's_order": {"agree": 0, "disagree": 0, "too_close_to_tell": 3}, "mean_difference": -12.2, "mean_absolute_difference_as_percent_of_the_mean_size": 4.5, "mean_absolute_difference_in_changes_between_members_as_percent_of_their_mean_size": null}, "LDA against r²SCAN+rVV10": {"on_each_member's_sign": {"agree": 3, "disagree": 0}, "on_each_pair's_order": {"agree": 0, "disagree": 0, "too_close_to_tell": 3}, "mean_difference": -175.0, "mean_absolute_difference_as_percent_of_the_mean_size": 64.9, "mean_absolute_difference_in_changes_between_members_as_percent_of_their_mean_size": null}, "one-shot HSE06 against r²SCAN+rVV10": {"on_each_member's_sign": {"agree": 3, "disagree": 0}, "on_each_pair's_order": {"agree": 0, "disagree": 0, "too_close_to_tell": 3}, "mean_difference": 79.4, "mean_absolute_difference_as_percent_of_the_mean_size": 29.5, "mean_absolute_difference_in_changes_between_members_as_percent_of_their_mean_size": null}}}, {"quantity": "the energy of the change from the bare film, against free H2O at 0 K, in eV for each (H2O taken up)", "methods_and_checks": ["Single points, in VASP unless another code is named, on r²SCAN+rVV10 structures that the learned potential PET-MAD searched, at 0 K with static nuclei. One-shot HSE06 is HSE06's energy and levels on r²SCAN+rVV10's orbitals, without self-consistency. r²SCAN+rVV10's adsorption energies of water, with no vibrations, against 10 heats measured on oxides' powders: 39% off on average (our mark is 25%), and 10 are too large in size; the changes between them are 59% off (mark 50%), and 26 of 33 go the right way. This missed our marks. r²SCAN+rVV10's adsorption energies of water and ammonia, with no vibrations, against 6 from thermal desorption off single faces of TiO2 and MgO: 24% off on average (our mark is 25%), and 5 are too large in size; the changes between them are 40% off (mark 50%), and 6 of 6 go the right way. This met our marks. r²SCAN+rVV10's surface energies with water, against 7 measured on powders: 62% off on average (our mark is 25%), and 0 are too large in size; the changes between them are 92% off (mark 50%), and 13 of 17 go the right way. This missed our marks. A search with twice the effort, from another seed, found a lower form, by over 0.02 J/m², in 3 of 34 films with an ending or moved ions that keep their phase. The largest gain was 0.09 J/m², or 8% of their mean surface energy. The records give the forms so found, but a film with no such start may have missed as much."], "members": [{"member": "HfO2", "note": "Some of its molecules are on no cation, and its levels depend on how those are turned, so they aren't compared.", "r²SCAN+rVV10": -1.329, "r²SCAN": -1.192, "PBEsol": -1.169, "LDA": -1.522, "one-shot HSE06": -1.017}, {"member": "ZrO2", "note": "Some of its molecules are on no cation, and its levels depend on how those are turned, so they aren't compared.", "r²SCAN+rVV10": -1.253, "r²SCAN": -1.122, "PBEsol": -1.113, "LDA": -1.462, "one-shot HSE06": -0.965}, {"member": "Hf0.5Zr0.5O2", "note": "Some of its molecules are on no cation, and its levels depend on how those are turned, so they aren't compared.", "r²SCAN+rVV10": -1.293, "r²SCAN": -1.159, "PBEsol": -1.144, "LDA": -1.493, "one-shot HSE06": -0.994}], "agreement": {"margin": 0.03, "all methods": {"on_each_member's_sign": {"agree": 3, "disagree": 0}, "on_each_pair's_order": {"agree": 1, "disagree": 0, "too_close_to_tell": 2}}, "r²SCAN against r²SCAN+rVV10": {"on_each_member's_sign": {"agree": 3, "disagree": 0}, "on_each_pair's_order": {"agree": 3, "disagree": 0}, "mean_difference": 0.134, "mean_absolute_difference_as_percent_of_the_mean_size": 10.4, "mean_absolute_difference_in_changes_between_members_as_percent_of_their_mean_size": 7.9}, "PBEsol against r²SCAN+rVV10": {"on_each_member's_sign": {"agree": 3, "disagree": 0}, "on_each_pair's_order": {"agree": 2, "disagree": 0, "too_close_to_tell": 1}, "mean_difference": 0.15, "mean_absolute_difference_as_percent_of_the_mean_size": 11.6, "mean_absolute_difference_in_changes_between_members_as_percent_of_their_mean_size": 26.3}, "LDA against r²SCAN+rVV10": {"on_each_member's_sign": {"agree": 3, "disagree": 0}, "on_each_pair's_order": {"agree": 2, "disagree": 0, "too_close_to_tell": 1}, "mean_difference": -0.201, "mean_absolute_difference_as_percent_of_the_mean_size": 15.5, "mean_absolute_difference_in_changes_between_members_as_percent_of_their_mean_size": 21.1}, "one-shot HSE06 against r²SCAN+rVV10": {"on_each_member's_sign": {"agree": 3, "disagree": 0}, "on_each_pair's_order": {"agree": 1, "disagree": 0, "too_close_to_tell": 2}, "mean_difference": 0.3, "mean_absolute_difference_as_percent_of_the_mean_size": 23.2, "mean_absolute_difference_in_changes_between_members_as_percent_of_their_mean_size": 31.6}}}, {"quantity": "the mean surface stress, in N/m", "methods_and_checks": ["Single points, in VASP unless another code is named, on r²SCAN+rVV10 structures that the learned potential PET-MAD searched, at 0 K with static nuclei. One-shot HSE06 is HSE06's energy and levels on r²SCAN+rVV10's orbitals, without self-consistency. It hasn't been checked against measurements. A search with twice the effort, from another seed, found a lower form, by over 0.02 J/m², in 3 of 34 films with an ending or moved ions that keep their phase. The largest gain was 0.09 J/m², or 8% of their mean surface energy. The records give the forms so found, but a film with no such start may have missed as much."], "members": [{"member": "HfO2", "note": "Some of its molecules are on no cation, and its levels depend on how those are turned, so they aren't compared.", "r²SCAN+rVV10": -0.52}, {"member": "ZrO2", "note": "Some of its molecules are on no cation, and its levels depend on how those are turned, so they aren't compared.", "r²SCAN+rVV10": 0.31}, {"member": "Hf0.5Zr0.5O2", "note": "Some of its molecules are on no cation, and its levels depend on how those are turned, so they aren't compared.", "r²SCAN+rVV10": -0.14}]}]}